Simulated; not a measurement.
{"formula": "PSF3", "space_group": "P2_1/c", "property": "band gap", "method": {"name": "HSE06, without phonons or spin–orbit coupling, but for the values that name the coupling", "program": "dft", "known_error": "In our tests on crystals of molecules or rare-gas atoms, HSE06's gap was 2 to 4.6 eV narrower than our G₀W₀'s and 3.8 narrower than one measured band gap, though 0.3 above one edge of absorption."}, "notes": ["HSE06's band edges were sought on its k-mesh, at points where the ground state's bands lie at or near their edges, and where its own levels pointed to a narrower gap. So a place that symmetry doesn't fix is usually taken from those bands, and is only rough.", "Coordinates of k are in the reciprocal axes of the conventional cell."], "caution": "The crystal's structure or ground state is in some doubt; see the notes after the results.", "values": {"band_gap_eV": 6.22, "gap_type": "indirect, but nearly direct", "valence_top_at": "near k = (0, 0.47, 0)", "conduction_bottom_at": "Γ", "least_direct_gap_eV": 6.25, "least_direct_gap_at": "Γ", "band_gap_with_spin_orbit_eV": 6.22}, "structure": {"cell": {"a": 8.243, "b": 5.771, "c": 9.129, "beta": 123.51}, "sites": [["P", "4e", 0.2167, 0.2111, -0.0041], ["S", "4e", 0.32, 0.5825, 0.5864], ["F", "4e", 0.0182, 0.2235, 0.8191], ["F", "4e", 0.1759, 0.1279, 0.607], ["F", "4e", 0.3338, 0.1227, 0.4566]], "relaxed_in": "r²SCAN+rVV10", "starting_structure": "a calculated one from the Alexandria database"}, "ground_state": {"method": "r²SCAN+rVV10", "program": "dft", "energy_above_hull_meV_per_atom": 6, "band_gap_eV": 5.4, "magnetic_order": "none"}, "notes_on_the_results": {"notes": ["Spin–orbit coupling doesn't change the gap in r²SCAN on this structure, and so is taken not to change HSE06's.", "The remaining notes are on the crystal's structure and ground state.", "The crystal's relaxation moved far from the starting structure.", "The crystal lies 6 meV per atom above another structure of this formula, one built by analogy with a form of PHSF₂, in space group P2_1/c too but with its atoms arranged differently."]}, "run_times": {"this_property": ["HSE06 single point with band energies (20 atoms, 18 k-points, bands at 8 k-points): 20 s on 16 vCPUs (Intel Xeon).", "r²SCAN single point (20 atoms, 24 k-points): 14 s on 4 vCPUs (Intel Xeon).", "r²SCAN single point (20 atoms, 120 k-points): 7 s on 16 vCPUs (Intel Xeon).", "r²SCAN single point with band energies, 2 runs (20 atoms, 24 k-points): 5 s (bands at 84 k-points) and 8 s (bands at 35 k-points) on 16 vCPUs.", "r²SCAN+SOC single point with band energies (20 atoms, 24 k-points, with a search for the band edges over many further k-points): 20 s on 16 vCPUs (Intel Xeon).", "Together these used 17 vCPU-minutes.", "Of these, the runs added for a study of the band edges with spin–orbit coupling (methods run: r²SCAN, r²SCAN+SOC) used 12 vCPU-minutes.", "A calculation may also rest on runs that weren't added for it."]}}